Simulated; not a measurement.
{"formula": "SrAg", "space_group": "Pnma", "property": "relaxed structure and formation energy", "method": {"name": "r²SCAN", "program": "dft", "known_error": "On alloys and other crystals with few anions or none in our tests, it missed measured formation enthalpies by 0.05 eV per atom and volumes by 1.5% on average. Its competing phases and elements may have used one too. Put on one zero, their energies agreed within 0.13 meV per atom in nine of ten, but about one magnetic run in fifty ended in another state."}, "notes": ["A learned potential took the relaxation's first steps, and DFT finished it. No distortion of lower symmetry was looked for, except any that an order of spins or orbitals brings, so the crystal may be unstable against one.", "The hull is built from a list of measured and predicted phases of these elements, in the same method. Most of those were relaxed by a learned potential and then loosely by DFT, which in a few left the potential's cell as it was.", "In our tests the cohesive energies of 22 transition metals missed by 0.4 eV per atom on average, and a compound carries its elements' errors in proportion.", "The states at the Fermi level are averaged over about 0.1 eV.", "A label such as Sr1 counts that element's sites, in the structure's order.", "The formation energy is relative to fcc Sr (ferromagnetic in r²SCAN, unlike the real metal; the moments lower it by about 8 meV per atom) and fcc Ag."], "values": {"formation_energy_eV_per_atom": -0.289, "energy_above_hull_meV_per_atom": 0, "cohesive_energy_eV_per_atom": 2.62, "band_gap_eV": 0.0, "states_at_fermi_level_per_eV_per_atom": 0.57, "unenhanced_sommerfeld_coefficient_mJ_per_K2_per_mol_of_atoms": 1.33, "density_g_per_cm3": 5.14, "volume_Å3_per_atom": 31.61, "magnetic_order": "none", "dimensions_of_bonding": 3, "is_polar": false, "nearest_neighbours_Å": {"Ag–Ag": 2.89, "Sr–Ag": 3.33}, "neighbours": {"Sr1": "7 Ag at 3.33 to 3.48 Å and 6 Sr (2 at 4.09, 2 at 4.18 and 2 at 4.19 Å)", "Sr2": "7 Ag at 3.34 to 3.47 Å and 6 Sr (4 at 4.14 and 2 at 4.18 Å)", "Ag1": "2 Ag at 2.89 Å (111° apart) and 7 Sr at 3.34 to 3.48 Å", "Ag2": "2 Ag at 2.89 Å (111° apart) and 7 Sr at 3.33 to 3.47 Å"}, "lowest_mixture_of_other_formulas": [{"formula": "Sr3Ag2", "space_group": "R-3", "share_of_atoms": 0.625, "formation_energy_eV_per_atom": -0.236, "structure_is_from": "the Materials Project"}, {"formula": "SrAg2", "space_group": "Imma", "share_of_atoms": 0.375, "formation_energy_eV_per_atom": -0.287, "structure_is_from": "the Materials Project"}], "energy_above_that_mixture_meV_per_atom": -34}, "measured": ["Measured at an unlisted temperature: a = 16.558 Å, b = 4.788 Å and c = 6.385 Å (Merlo and Fornasini, Acta Crystallographica B, 1981; COD 2105352). The relaxed volume is 0.1% smaller. In the measured cell, the relaxed fractional coordinates put every atom within 0.04 Å of its measured place.", "Measured on SrAg (orthorhombic, Pnma): density 5.13 g/cm³ (X-ray diffraction).", "Measured: volume 31.64 Å³/atom (diffraction)."], "structure": {"cell": {"a": 16.676, "b": 4.767, "c": 6.362}, "sites": [["Sr", "4c", 0.0348, 0.25, 0.245], ["Sr", "4c", 0.285, 0.25, 0.0079], ["Ag", "4c", 0.1082, 0.25, 0.7569], ["Ag", "4c", 0.3577, 0.25, 0.4967]], "relaxed_in": "r²SCAN", "before_relaxation": {"source": "a measured one from the Crystallography Open Database", "space_group": "Pnma", "cell": {"a": 16.558, "b": 4.788, "c": 6.385}, "sites": [["Sr", "4c", 0.0349, 0.25, 0.2467], ["Sr", "4c", 0.2851, 0.25, 0.0127], ["Ag", "4c", 0.1078, 0.25, 0.757], ["Ag", "4c", 0.3574, 0.25, 0.5027]]}}, "notes_on_the_results": {"notes": ["Another structure of this formula, one built by analogy with a form of SrAu, in space group P2_1/m, is level with the crystal, and has nearly the same volume.", "The relaxed crystal is itself among the listed phases, one from the Materials Project, and the Materials Project or the COD lists a sample in its space group.", "No lower state came from starting with parallel or opposed spins."]}, "run_times": {"relaxation_and_ground_state": ["r²SCAN single point, 12 runs (16 atoms): from 19 s (72 k-points, light settings) to 2.2 min (72 k-points, spin-polarised, light settings) on 4 vCPUs, summing to 13 min.", "r²SCAN relaxation (16 atoms, 80 k-points, 4 steps): 27 s on 16 vCPUs (Intel Xeon).", "r²SCAN single point with band energies (16 atoms, 84 k-points, bands at 118 k-points): 90 s on 4 vCPUs (Intel Xeon 6975P-C).", "Together these used 66 vCPU-minutes."]}}